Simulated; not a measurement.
{"formula": "Rb3NaMn2O8", "space_group": "P-3m1", "property": "effective masses", "method": {"name": "r²SCAN+U without spin–orbit coupling or phonons, as the bare bands' conductivity masses, averaged over each edge's carriers at 300 K", "program": "The DFT code and BoltzTraP2 26.3.1"}, "notes": ["A carrier's mass is the harmonic mean over directions.", "The distance to the next band is the least at one k-point, among the states within 0.1 eV of the edge.", "The masses are averaged over magnetic domains.", "A density-of-states mass is that of one band with both spins which would hold as many carriers.", "The moments are held in their order, which a real crystal may have lost at 300 K. Another order, even of nearly the same energy, can halve or double a heavy mass.", "These masses can depend strongly on the U, and with the same U two codes differed by a quarter in one of our tests. Real carriers in such a crystal may hop as small polarons, which are left out.", "The remaining notes are on the crystal's structure and ground state.", "In our tests on oxides, the gap in r²SCAN with a U missed measured ones by 0.5 eV on average, and was about as often too wide as too narrow.", "r²SCAN+U can choose the wrong magnetic order, or give one to a crystal that really has none."], "caution": "Some of these results are doubtful; see the notes after them.", "values": {"electron_mass_mₑ": 4.8, "electron_masses_by_direction_mₑ": {"in the ab plane": 4.0, "along c": 8.2}, "electron_density_of_states_mass_mₑ": 2.7, "effective_density_of_conduction_states_at_300_K_per_cm3": 1.1e+20, "conduction_bottom_at": "M", "distance_to_the_next_conduction_band_of_its_spin_eV": 0.06, "distance_to_the_conduction_bottom_of_the_other_spin_eV": 0.92, "hole_mass_mₑ": 5.6, "hole_masses_by_direction_mₑ": {"in the ab plane": 4.4, "along c": 12}, "hole_density_of_states_mass_mₑ": 3.6, "effective_density_of_valence_states_at_300_K_per_cm3": 1.7e+20, "valence_top_at": "M", "distance_to_the_next_valence_band_of_its_spin_eV": 0.03, "distance_to_the_valence_top_of_the_other_spin_eV": 1.49}, "structure": {"cell": {"a": 5.929, "c": 7.76}, "sites": [["Rb", "1a", 0, 0, 0], ["Rb", "2d", "1/3", "2/3", 0.3334], ["Na", "1b", 0, 0, 0.5], ["Mn", "2d", "1/3", "2/3", 0.7678], ["O", "2d", "1/3", "2/3", 0.9761], ["O", "6i", 0.1832, 0.8168, 0.6924]], "relaxed_in": "r²SCAN+U (U = 1.7 eV on Mn)", "starting_structure": "a guess, made by putting other elements into another crystal's structure, and relaxing or resizing it with learned potentials"}, "ground_state": {"method": "r²SCAN+U", "program": "dft", "energy_above_hull_meV_per_atom": 14, "magnetic_order": "ferromagnetic", "kind_of_order_is_decided_in_this_method": false}, "notes_on_the_results": {"notes": ["The gap of these bands, 0.28 eV, is well under HSE06's, 1.84, but HSE06 can overstate the gaps of such compounds, so either may be the nearer.", "The real crystal may be a metal, without these band edges.", "The remaining notes are on the crystal's structure and ground state.", "The magnetic order is undecided, since the lowest states are too close to rank with confidence.", "The gap depends on the order: in r²SCAN+U and on the same k-points, another state, with opposed spins and no net moment, has a gap that is 0.08 eV wider.", "In its magnetic order, a distortion shifts atoms by up to 0.02 Å, which is averaged out in the structure that is given."], "on_the_method": {"known_error": "We have no test on magnets or on bands as narrow as its electrons' and holes', whose masses depend strongly on the functional and the U, and whose real carriers often hop as small polarons."}}, "run_times": {"this_property": ["r²SCAN+U single point with band energies, 4 runs (14 atoms, 196 k-points, spin-polarised): from 22 s (bands at 69 k-points) to 86 s (bands at 320 k-points) on 16 vCPUs (Intel Xeon), summing to 2.8 min.", "BoltzTraP2, band interpolation and Boltzmann transport (14 atoms, 4 bands, 260 irreducible k-points): 2 s on 4 vCPUs (AMD EPYC).", "Together these used 44 vCPU-minutes."]}}